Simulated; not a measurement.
{"material": "amorphous Sc₀.₉Al₀.₁O₁.₅ on monolayer WSe₂", "family": "amorphous insulators on monolayer channels", "design": {"channel": "WSe2", "host": "Sc", "guest": "Al", "share": 0.1, "nitrogen": 0}, "what": "one cell of amorphous Sc₀.₉Al₀.₁O₁.₅", "formula": "Al4Sc38O63", "method": "Quenched from the melt with the learned potential PET-MAD, which also gave the vibrations, and relaxed with its cell in r²SCAN (our DFT code). The gap with vibrations is from one snapshot, so its difference from the gap at rest is noisy. A gap is at Γ. It passes over one filled level for every 20 anions, and up to as many empty ones that are spread over fewer than ten atoms. Our DFT code is version 0.2.0, and VASP is version 6.6.1, in our patched build r10. PET-MAD gives forces in two ways, as the gradient of its energy and by a quicker direct prediction, which needn't agree with it. This cell was quenched with the gradient, and the glasses in the method's own check against measurements with the direct forces. The optical permittivity is from r²SCAN in VASP.", "check_against_measurements": {"summary": "This method failed its check, against 20 barriers for holes by photoemission on MoS₂ and WS₂ of one or more layers. A change of insulator was 1.31 eV off (root mean square), where 0.5 was allowed and predicting no change gives 1.28. The values were 1.0 eV off, and the worst, one each of TiO₂ and ZnO, 2.5 eV. Three changes of channel on silica were 0.95 eV off, against 0.57. Six conduction edges by internal photoemission were from 0.4 eV too low to 1.4 eV too high. These figures are from before hydrogen was tethered to the anions in the melt. The channel's gap, which the barrier for electrons subtracts, is unchecked, as are the density, the permittivity and the bonds.", "properties": {}}, "caveats": ["By our own rule, a cell is partly crystallised if its cations' strongest Bragg peak is over half a perfect crystal's. Glassy ones have 0.15 to 0.4 of it, and some lie between.", "The hybrid's gaps of these glasses can miss those of real films by about 2 eV either way. Silica's is 9.9 eV against a measured 8.9 (Afanas'ev and Stesmans, 2000)."], "quench_ps": 13.8, "partly_crystallised": false, "density_g_cm3": 3.485, "optical_permittivity_zz": 3.941, "gap_ev": {"r2scan": 4.368, "hse06": 5.506, "dielectric_dependent_pbe0": 6.289, "dielectric_dependent_pbe0_with_vibrations": 6.127}, "cations": {"Al": {"anions_around": 4.5, "median_bond_angstrom": 1.802}, "Sc": {"anions_around": 5.711, "median_bond_angstrom": 2.098}}, "largest_force_left_ev_angstrom": 0.017, "structure_from_learned_potential": {"lattice_angstrom": [[11.044, 0.0, 0.0], [0.0, 11.044, 0.0], [0.0, 0.0, 11.044]], "sites_fractional": [["Sc", 0.6098, 0.764, 0.2878], ["O", 0.0212, 0.3449, 0.5353], ["Sc", 0.052, 0.5459, 0.8882], ["Sc", 0.5255, 0.4669, 0.6546], ["Al", 0.9668, 0.0519, 0.9258], ["Sc", 0.9492, 0.208, 0.2145], ["O", 0.0077, 0.1871, 0.8402], ["Sc", 0.3873, 0.1647, 0.0689], ["Sc", 0.1457, 0.0238, 0.1225], ["O", 0.9823, 0.6273, 0.2893], ["Sc", 0.1944, 0.4074, 0.1037], ["O", 0.3618, 0.5077, 0.0532], ["O", 0.7126, 0.787, 0.1386], ["O", 0.6146, 0.0779, 0.785], ["O", 0.5544, 0.5737, 0.2502], ["O", 0.695, 0.9109, 0.3403], ["O", 0.5388, 0.5628, 0.5053], ["Sc", 0.5032, 0.2197, 0.4653], ["O", 0.3431, 0.7055, 0.5908], ["O", 0.0891, 0.4971, 0.7092], ["Sc", 0.8941, 0.4924, 0.1505], ["Sc", 0.1837, 0.214, 0.8818], ["O", 0.7371, 0.6726, 0.4136], ["Al", 0.949, 0.7908, 0.7569], ["Sc", 0.8132, 0.9453, 0.1909], ["O", 0.4695, 0.8309, 0.1747], ["Sc", 0.0735, 0.9585, 0.3972], ["O", 0.6906, 0.0285, 0.0958], ["O", 0.2048, 0.5256, 0.4766], ["O", 0.8282, 0.0611, 0.6341], ["O", 0.3634, 0.2041, 0.8795], ["O", 0.782, 0.5803, 0.0319], ["Sc", 0.2456, 0.0952, 0.5655], ["O", 0.3428, 0.8929, 0.7724], ["Sc", 0.8635, 0.2904, 0.8957], ["O", 0.8964, 0.464, 0.8447], ["Sc", 0.7853, 0.009, 0.4549], ["Sc", 0.3312, 0.8789, 0.2896], ["Sc", 0.4897, 0.4085, 0.178], ["O", 0.4597, 0.797, 0.4077], ["O", 0.0668, 0.5479, 0.0765], ["O", 0.5546, 0.3457, 0.3444], ["Sc", 0.7068, 0.5098, 0.8747], ["Sc", 0.2276, 0.2228, 0.297], ["O", 0.0988, 0.7819, 0.7072], ["Sc", 0.0277, 0.4728, 0.3983], ["O", 0.648, 0.1238, 0.4915], ["O", 0.9377, 0.8114, 0.1042], ["Sc", 0.6944, 0.189, 0.6593], ["O", 0.181, 0.3991, 0.9178], ["O", 0.9291, 0.8539, 0.4149], ["O", 0.8186, 0.7977, 0.6673], ["O", 0.8988, 0.3245, 0.077], ["Sc", 0.4149, 0.875, 0.5656], ["Sc", 0.9845, 0.1812, 0.648], ["O", 0.1819, 0.2151, 0.6895], ["O", 0.3445, 0.4437, 0.6838], ["O", 0.5607, 0.8039, 0.6654], ["Sc", 0.203, 0.3732, 0.5945], ["Sc", 0.373, 0.6262, 0.424], ["Sc", 0.3703, 0.6928, 0.0903], ["O", 0.8404, 0.2947, 0.6869], ["O", 0.809, 0.1081, 0.9028], ["O", 0.5175, 0.5466, 0.8221], ["Sc", 0.3415, 0.4803, 0.8656], ["Sc", 0.1924, 0.8458, 0.8645], ["O", 0.4188, 0.06, 0.6084], ["O", 0.9434, 0.5925, 0.5237], ["O", 0.2157, 0.7792, 0.033], ["O", 0.3207, 0.061, 0.2117], ["O", 0.536, 0.2629, 0.0829], ["Sc", 0.9094, 0.4625, 0.6547], ["O", 0.4839, 0.0325, 0.9803], ["Sc", 0.7608, 0.9516, 0.781], ["Al", 0.8234, 0.7403, 0.0109], ["O", 0.9433, 0.9328, 0.8258], ["Sc", 0.6415, 0.1517, 0.9744], ["O", 0.193, 0.2116, 0.0722], ["Sc", 0.0865, 0.726, 0.1633], ["O", 0.946, 0.697, 0.8859], ["O", 0.2646, 0.6426, 0.8268], ["O", 0.9647, 0.0648, 0.0888], ["Sc", 0.1864, 0.6376, 0.6445], ["O", 0.2975, 0.2404, 0.4654], ["O", 0.2884, 0.6863, 0.265], ["Sc", 0.5858, 0.8802, 0.0344], ["O", 0.5554, 0.3004, 0.6135], ["O", 0.8334, 0.4367, 0.3141], ["O", 0.146, 0.0145, 0.932], ["O", 0.3337, 0.3341, 0.2087], ["Sc", 0.6892, 0.6951, 0.5958], ["O", 0.0915, 0.1093, 0.2857], ["O", 0.4756, 0.7539, 0.9543], ["Al", 0.898, 0.6981, 0.4094], ["O", 0.2604, 0.9386, 0.4578], ["O", 0.7201, 0.5365, 0.6833], ["Sc", 0.4357, 0.0569, 0.7993], ["O", 0.1456, 0.8824, 0.2437], ["O", 0.6863, 0.3341, 0.8937], ["O", 0.8588, 0.0892, 0.3145], ["Sc", 0.4421, 0.7258, 0.7872], ["O", 0.7255, 0.828, 0.911], ["O", 0.087, 0.3557, 0.2609], ["Sc", 0.6627, 0.4925, 0.3722], ["O", 0.0662, 0.0643, 0.5403]]}, "structure_after_r2scan": {"lattice_angstrom": [[10.971, 0.093, -0.084], [0.093, 11.007, -0.027], [-0.084, -0.027, 11.147]], "sites_fractional": [["Sc", 0.6098, 0.7656, 0.2876], ["O", 0.0203, 0.3445, 0.5357], ["Sc", 0.0497, 0.545, 0.8884], ["Sc", 0.5247, 0.4712, 0.6528], ["Al", 0.969, 0.0513, 0.9261], ["Sc", 0.9476, 0.209, 0.2149], ["O", 0.0072, 0.1853, 0.839], ["Sc", 0.3887, 0.1664, 0.071], ["Sc", 0.1477, 0.0267, 0.1212], ["O", 0.9823, 0.6265, 0.29], ["Sc", 0.1952, 0.4072, 0.1021], ["O", 0.3629, 0.506, 0.0543], ["O", 0.7135, 0.7868, 0.1396], ["O", 0.6125, 0.0788, 0.785], ["O", 0.5573, 0.5741, 0.2458], ["O", 0.6952, 0.9128, 0.339], ["O", 0.537, 0.5609, 0.501], ["Sc", 0.503, 0.2252, 0.4609], ["O", 0.3411, 0.7062, 0.589], ["O", 0.0874, 0.4958, 0.7105], ["Sc", 0.8962, 0.4936, 0.1507], ["Sc", 0.1832, 0.2161, 0.8818], ["O", 0.7357, 0.673, 0.4119], ["Al", 0.9487, 0.7889, 0.7578], ["Sc", 0.8148, 0.9434, 0.1911], ["O", 0.4679, 0.8333, 0.1764], ["Sc", 0.0674, 0.9648, 0.3912], ["O", 0.6924, 0.0296, 0.0953], ["O", 0.2035, 0.5237, 0.4783], ["O", 0.8267, 0.0596, 0.6359], ["O", 0.3641, 0.2086, 0.8818], ["O", 0.783, 0.5806, 0.0297], ["Sc", 0.2444, 0.096, 0.5623], ["O", 0.3422, 0.8912, 0.7774], ["Sc", 0.8637, 0.2898, 0.8977], ["O", 0.896, 0.461, 0.843], ["Sc", 0.7864, 0.0078, 0.4553], ["Sc", 0.3304, 0.8815, 0.2911], ["Sc", 0.4921, 0.409, 0.1763], ["O", 0.4602, 0.797, 0.4092], ["O", 0.0663, 0.5482, 0.0761], ["O", 0.5575, 0.3469, 0.3426], ["Sc", 0.7076, 0.5106, 0.8732], ["Sc", 0.2297, 0.2262, 0.2964], ["O", 0.099, 0.7751, 0.7122], ["Sc", 0.0275, 0.4711, 0.3994], ["O", 0.6458, 0.1234, 0.4908], ["O", 0.9379, 0.8101, 0.1026], ["Sc", 0.6912, 0.1887, 0.6593], ["O", 0.1821, 0.4007, 0.9176], ["O", 0.93, 0.8518, 0.4153], ["O", 0.8174, 0.7996, 0.6677], ["O", 0.9012, 0.3257, 0.076], ["Sc", 0.4139, 0.873, 0.567], ["Sc", 0.9823, 0.1793, 0.6489], ["O", 0.1817, 0.2132, 0.6901], ["O", 0.3412, 0.4502, 0.6842], ["O", 0.559, 0.7984, 0.6673], ["Sc", 0.2023, 0.3712, 0.5958], ["Sc", 0.3702, 0.6273, 0.4253], ["Sc", 0.3719, 0.6914, 0.0936], ["O", 0.8375, 0.2948, 0.6837], ["O", 0.8097, 0.1075, 0.9018], ["O", 0.5189, 0.545, 0.823], ["Sc", 0.3464, 0.4767, 0.8677], ["Sc", 0.1918, 0.8432, 0.8667], ["O", 0.4152, 0.0561, 0.6137], ["O", 0.938, 0.5896, 0.522], ["O", 0.2145, 0.7748, 0.0337], ["O", 0.3225, 0.063, 0.2126], ["O", 0.5386, 0.264, 0.0811], ["Sc", 0.9083, 0.4615, 0.6538], ["O", 0.4836, 0.0334, 0.9797], ["Sc", 0.7608, 0.9532, 0.7835], ["Al", 0.8222, 0.7406, 0.0095], ["O", 0.9463, 0.9303, 0.8282], ["Sc", 0.6415, 0.1518, 0.9723], ["O", 0.193, 0.2135, 0.0703], ["Sc", 0.0881, 0.7252, 0.1652], ["O", 0.9406, 0.6954, 0.8847], ["O", 0.2707, 0.6422, 0.828], ["O", 0.9655, 0.0669, 0.0878], ["Sc", 0.1922, 0.6315, 0.6503], ["O", 0.2983, 0.2418, 0.4658], ["O", 0.2875, 0.687, 0.2651], ["Sc", 0.584, 0.8813, 0.0377], ["O", 0.5525, 0.3038, 0.6107], ["O", 0.8352, 0.4335, 0.3109], ["O", 0.1474, 0.0146, 0.9341], ["O", 0.3376, 0.331, 0.2061], ["Sc", 0.6902, 0.6954, 0.5939], ["O", 0.0944, 0.1146, 0.2821], ["O", 0.4768, 0.751, 0.9599], ["Al", 0.8973, 0.6974, 0.4087], ["O", 0.2589, 0.9419, 0.4547], ["O", 0.7182, 0.5379, 0.6825], ["Sc", 0.4325, 0.0573, 0.8006], ["O", 0.144, 0.8859, 0.2414], ["O", 0.6857, 0.3342, 0.892], ["O", 0.8688, 0.0821, 0.3177], ["Sc", 0.4438, 0.7263, 0.7932], ["O", 0.7223, 0.8306, 0.9122], ["O", 0.0886, 0.3583, 0.2589], ["Sc", 0.664, 0.4932, 0.3699], ["O", 0.0633, 0.0659, 0.537]]}, "run_times": ["r²SCAN and HSE06 on the channel in our DFT code, 2 runs (3 to 12 atoms): 24 to 45 s each on 16 vCPUs (AMD EPYC, Intel Xeon).", "melt and quench of the film with PET-MAD, 16 runs (137 atoms): 1,445 to 3,512 s each on 4 vCPUs (AMD EPYC).", "relaxation of the sheet on the film with PET-MAD and D3, 16 runs (173 atoms): 386 to 1,202 s each on 4 vCPUs (AMD EPYC).", "r²SCAN+rVV10 relaxation of the stack in our DFT code, 16 runs (173 atoms): 85 to 208 s each on 16 vCPUs (AMD EPYC, Intel Xeon).", "melt, quench and vibrations of the glass with PET-MAD, on its energy's gradient, 6 runs (105 atoms): 2,249 to 2,988 s each on 4 vCPUs (Intel Xeon).", "r²SCAN relaxation of the glass in our DFT code, 6 runs (105 atoms): 82 to 464 s each on 16 vCPUs (AMD EPYC, Intel Xeon).", "levels of the glass in our DFT code, once with HSE06 and twice with dielectric-dependent PBE0, 6 runs (105 atoms): 220 to 344 s each on 16 vCPUs (AMD EPYC)."]}